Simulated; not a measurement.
{"formula": "BaYAuSi3", "space_group": "Fmmm", "property": "plasma frequency and Fermi velocity", "method": {"name": "r²SCAN", "program": "The DFT code and BoltzTraP2 26.3.1", "known_error": "In our tests on 28 metals, its plasma frequencies missed the measured ones by 13% in the median and were mostly too high, most of all in the magnets Fe and FeSn, at 1.7 and 2.6 times the measured."}, "notes": ["BoltzTraP2 interpolated the bands from 320 irreducible k-points. The sums over the Fermi surface are at 300 K, without spin–orbit coupling. The plasma frequency is Drude's, unscreened. All electrons are taken to have one mean free path λ, which isn't calculated. Correlations that make electrons heavier are left out."], "values": {"plasma_frequency_eV": 2.87, "rms_fermi_velocity_1e5_m_per_s": 4.26, "resistivity_times_mean_free_path_1e-16_ohm_m2": 26.3, "lowest_plasma_frequency_eV": 2.56, "highest_plasma_frequency_eV": 3.05, "resistivity_times_mean_free_path_along_best_axis_1e-16_ohm_m2": 23.7, "resistivity_times_mean_free_path_along_worst_axis_1e-16_ohm_m2": 32.9}, "structure": {"cell": {"a": 8.347, "b": 9.16, "c": 14.438}, "sites": [["Ba", "8h", 0, 0.2496, 0], ["Y", "8f", 0.25, 0.25, 0.25], ["Au", "8i", 0, 0, 0.3285], ["Si", "8i", 0, 0, 0.1653], ["Si", "16n", 0.2466, 0, 0.0863]], "relaxed_in": "r²SCAN", "starting_structure": "a calculated one from the Open Quantum Materials Database"}, "ground_state": {"method": "r²SCAN", "program": "dft", "energy_above_hull_meV_per_atom": 101, "magnetic_order": "none"}, "notes_on_the_results": {"notes": ["The plasma frequency is 3.05 eV along a, 2.97 along c and 2.56 along b, with a root mean square of 2.87. On their own k-mesh, these sums have 0.40 states per eV and atom at the Fermi level.", "The resistivity times λ is 23.7 × 10⁻¹⁶ Ω m² along a, 24.2 along c and 32.9 along b, with a harmonic mean of 26.3."]}, "run_times": {"this_property": ["r²SCAN single point with band energies, 5 runs (12 atoms, 189 k-points): from 8 s (bands at 62 k-points) to 33 s (bands at 320 k-points) on 16 vCPUs, summing to 94 s.", "BoltzTraP2, band interpolation and Boltzmann transport, 3 runs (12 atoms, 4 bands): from 4 s (62 irreducible k-points) to 4 s (320 irreducible k-points) on 4 vCPUs (AMD EPYC), summing to 12 s.", "Together these used 26 vCPU-minutes."]}}